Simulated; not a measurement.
{"formula": "Ba3FeN3", "space_group": "P6_3/m", "property": "refractive index and optical absorption", "method": {"name": "r²SCAN by independent particles, moved to HSE06's gap, without excitons, local fields, phonons or spin–orbit coupling", "program": "dft", "known_error": "We have no test on magnets, and in our tests on 54 other crystals with direct gaps over 1.2 eV, it missed the refractive index measured below the gap by 3% on average."}, "notes": ["In a magnet one shift for all transitions is crude, and those within an ion's own shell, which colour many such crystals, are missing.", "HSE06 can open a false gap in a magnetic chalcogenide, pnictide or intermetallic compound of V, Cr, Fe, Co or Ni that is really a metal, or make a real gap far too wide: in one of our tests three times the measured one.", "The onsets share the error of HSE06's gap. In our tests on 44 magnetic insulators of 3d metals, HSE06 missed the measured gap, mostly an edge of absorption, by 0.7 eV on average, and was usually too wide.", "The remaining notes are on the crystal's structure and ground state.", "r²SCAN can choose the wrong magnetic order, or give one to a crystal that really has none."], "caution": "Some of these results are doubtful; see the notes after them.", "structure": {"cell": {"a": 8.103, "c": 5.556}, "sites": [["Ba", "6h", 0.3634, 0.0837, 0.25], ["Fe", "2c", "1/3", "2/3", 0.25], ["N", "6h", 0.1294, 0.6823, 0.25]], "relaxed_in": "r²SCAN", "starting_structure": "a calculated one from the Materials Project"}, "values": {"refractive_index_at_long_wavelengths": 3.65, "electronic_permittivity": 13.3, "refractive_index_at_589_nm": 2.3, "refractive_index_at_589_nm_by_polarisation": {"across c": 2.25, "along c": 2.42}, "birefringence_at_long_wavelengths": 0.743, "birefringence_at_589_nm": 0.165, "abbe_number": null, "onset_of_direct_absorption_at_1_per_μm_eV": 0.46, "onset_above_band_gap_eV": 0.18, "onset_of_direct_absorption_at_10_per_μm_eV": 0.85, "direct_absorption_at_589_nm_per_μm": 13, "efficiency_of_an_ideal_solar_cell_0.5_μm_thick_by_direct_absorption_percent": 4.2}, "ground_state": {"method": "r²SCAN", "program": "dft", "energy_above_hull_meV_per_atom": 0, "magnetic_order": "antiferromagnetic"}, "notes_on_the_results": {"notes": ["Every transition is moved up by 0.10 eV, which makes the least direct gap 0.43 eV, as in HSE06. The band gap in HSE06 is 0.28 eV, and without phonons nothing is absorbed between the two.", "The transition across r²SCAN's least direct gap, at A, is allowed: its Kane energy 2|p|²/m is 2.1 eV, as a mean over polarisations (3.1 across c and 0.00 along c). That is summed over the 2 transitions within about 0.03 eV of the lowest.", "Some polarisation reaches 1 per μm at 0.45 eV, and at 0.75 eV all of them do, a spread of 0.30 eV. By axis, it is first reached at 0.45 eV across c and 0.75 eV along c.", "Up to 7 eV, the mean ε₂, smoothed, has peaks of 19 at 1.0 eV, 5.3 at 3.0 eV and 7.5 at 4.5 eV.", "Light of 589 nm lies above the direct gap, so the index there is the real part of a complex one, which we haven't tested and which can change fast with the wavelength. The mean index rises by 0.1334 from 656 to 486 nm, for an Abbe number of 9.7, which doesn't count, since the crystal absorbs at or near those wavelengths.", "Sunlight (AM1.5G) offers 69.0 mA/cm² above the band gap of 0.28 eV, of which a film 500 nm thick on a mirror, with no reflection at its front, absorbs 66.2. With only the radiative loss of a perfect absorber with that gap, a film's efficiency would be 4.2%.", "The remaining notes are on the crystal's structure and ground state.", "Calculated moments can open a gap as narrow as this crystal's in one that is really a metal, as r²SCAN's do in TaSe₂, though a real gap may also be wider."]}, "run_times": {"this_property": ["HSE06 single point with band energies, 3 runs (14 atoms, 36 k-points, spin-polarised): from 1.8 min (bands at 1 k-point) to 3.1 min (bands at 3 k-points) on 16 vCPUs (AMD EPYC), summing to 7.4 min.", "PBEsol+U single point, 4 runs (14 atoms, 12 k-points, spin-polarised): 11 to 14 s each on 4 vCPUs, summing to 49 s.", "PBEsol+U search for the lowest filling of the orbitals (14 atoms, 12 k-points, spin-polarised, light settings): 5 s on 4 vCPUs (AMD EPYC).", "r²SCAN single point with independent-particle optics, 2 runs (14 atoms, 175 k-points, spin-polarised): 43 s (1 k-point for the optics, 58 empty bands) and 8.9 min (100 empty bands) on 16 vCPUs.", "Together these used 4.6 vCPU-hours."]}}